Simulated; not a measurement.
{"capacitor": "A film of polar (Pca2₁) ZrO₂ (001), 8 cation planes thick, at the polar bulk's lattice, between N-ended HfN(111) electrodes", "model": "It's a periodic stack at 0 K, which starts as one domain with abrupt, coherent interfaces, though the search may move their outermost anions. One slab of the electrode joins the film's top to the next image's bottom, which shorts the capacitor. The cell's area is 80.0 Å², each plane has 6 of the film's cations, and the electrodes are strained onto it. Unless a change is named, the film starts stoichiometric, with each face ending in half of a plane of O, one for each outermost cation. Polarisation is counted from the cubic fluorite's, with every O kept between its two planes of cations.", "method": "Plane-wave PAW DFT in VASP 6.6.1 at 520 eV, with 2 irreducible k-points, Gaussian smearing of 0.15 eV and no spin. For each face the learned potential PET-MAD proposed structures, from a basin-hopping search of the registry and the outermost atoms' places, at one orientation of the electrode. Where it found several low ones, they were ranked by three DFT steps each, in a film of 6 cation planes whose middle was held as in the bulk. The whole stack's atoms and its third cell vector were then relaxed in r²SCAN+rVV10, with PET-MAD proposing the steps. Every other method is a single point on that structure. A barrier is the distance from the Fermi level to the film's band edge, extrapolated to its outermost cations along the straight line of the electrostatic potential at its middle's atoms, whose slope is the field. In a polar (001) fluorite that line is fitted with a tail from each face, which falls to 31% a plane, so its field is the one that the middle would have without the faces' distortions. r²SCAN+rVV10's edges are those of a crystal that repeats the film's middle, on a Γ-centred mesh and without spin–orbit coupling. Each other method's edges are those, moved by its difference from r²SCAN+rVV10 in the bulk. r²SCAN+rVV10, PBEsol, LDA and RPBE, whose gaps are too small, are each self-consistent in the whole stack, as is TASK, whose gap is wider. The values with HSE06's edges keep r²SCAN+rVV10's potential and Fermi level in the stack. The polarisation is the Berry phase of the crystal that repeats the middle, and the displacement field adds the electrons' response to the film's field, by PBEsol's optical permittivity. A layer's offset is null where it lacks a fifth or more of the bulk's anions. A contact is a pair within 1.2 times the sum of its covalent radii, and isn't a bond where anions lie between two metals.", "known_errors": "These ideal interfaces miss our marks against measured ones, which are rough, oxidised and full of defects. Our 52 barriers with HSE06's edges are a mean of 0.6 eV (28%) off, counting three that we couldn't calculate as wholly wrong, and their changes between electrodes 0.47 eV (94%), with 71% of signs right. In GaN the Fermi level always came out too near the valence band, by up to 1.2 eV. In our own tests, HSE06 in the whole stack differed from its edges alone by a mean of 0.15 eV, and by up to 0.7 (25%). An electrode twice as thick moved two stacks' barriers by up to 0.07 eV (3%), and Quantum ESPRESSO matched VASP's PBEsol barriers to a mean of 0.01 eV (under 1%). The barriers' changes on switching also miss our mark. Eight are a mean of 0.7 eV (130%) from measured ones, which is worse than guessing no change. SrRuO₃'s screening length on BaTiO₃ is 2.1 and 3.4 times two measured ones. An electrode twice as thick moved two stacks' changes by 0.05 eV (14 and 10%). Faces of nearly the same energy can have very different barriers, and the search can miss a lower one. Between HfO₂, Hf₀.₅Zr₀.₅O₂ and ZrO₂ on one electrode, beyond the usual shift between those films, 30% of the barriers differed by over 0.25 eV (14% of their mean), and the worst by 2.5 eV, which can reverse the change on switching. So such a difference may come from the face that was found, and not from the film or electrode.", "the_film's_bulk": {"lattice": "stress-free", "atoms_in_its_cell": 12, "that_cell's_r²SCAN+rVV10_edges_A": [5.269, 5.059, 5.081], "angles_deg": [90.0, 90.0, 90.0], "gaps_eV": {"r²SCAN+rVV10": 4.39, "PBEsol": 3.83, "LDA": 3.79, "RPBE": 3.93, "TASK": 5.1, "HSE06": 5.53}, "the_polar_phase's_r²SCAN+rVV10_polarisation_across_the_film_uC_per_cm2": 54.3, "its_PBEsol_optical_permittivity": 5.43}, "the_electrodes": {"crystal": "rock-salt HfN", "face": "N-ended HfN(111)", "r²SCAN+rVV10_bulk_a_b_c_A": [4.513, 4.513, 4.513], "principal_strains_to_fit_the_film_percent": [-4.7, -4.9], "atomic_planes": 11, "atoms_in_its_first_plane": {"N": 10}}, "on_switching": {"about": "The downward state is the upward one inverted. Each polarity has its own lowest interfaces, so these include any change in their bonding or registry, which a real electrode may not follow. The effective screening length is ε₀ times the barrier's change over the displacement field's, and is negative where that bonding outweighs the imperfect screening.", "either_electrode": {"electron_barrier_with_the_polarisation_pointing_away_less_towards_it_eV": {"the_methods_agree_in_sign": "too close to tell"}}}, "polarised_upwards": {"outcome": "It stays polar, with 105% of the bulk's polarisation across its middle.", "between_the_outermost_cation_planes_A": 17.61, "barriers_at_the_bottom_and_top_eV": {"HSE06's edges on r²SCAN+rVV10's line-up": {"for_electrons": [2.4, 2.46], "for_holes": [3.15, 3.09]}, "r²SCAN+rVV10": {"for_electrons": [1.99, 2.05], "for_holes": [2.42, 2.36]}, "PBEsol": {"for_electrons": [1.73, 1.88], "for_holes": [2.12, 1.97]}, "LDA": {"for_electrons": [1.68, 1.87], "for_holes": [2.13, 1.94]}, "RPBE": {"for_electrons": [1.72, 1.88], "for_holes": [2.23, 2.07]}, "TASK": {"for_electrons": [2.32, 2.27], "for_holes": [2.81, 2.85]}, "PBEsol_on_a_finer_k-mesh": {"for_electrons": [1.66, 1.85], "for_holes": [2.18, 2.0]}}, "r²SCAN+rVV10_in_the_middle": {"upward_polarisation_of_its_structure_at_no_field_uC_per_cm2": 57.0, "upward_displacement_field_uC_per_cm2": 57.2, "strain_across_the_film_percent": -0.7}, "r²SCAN+rVV10_cation_planes_from_the_bottom": {"height_A": [0.0, 2.51, 5.06, 7.6, 10.13, 12.63, 15.09, 17.61], "cations'_offset_above_their_layer's_anions_A": [null, 0.3, 0.31, 0.31, 0.32, 0.33, 0.32, null], "that_offset_in_the_bulk_A": [0.29, 0.29, 0.29, 0.29, 0.29, 0.29, 0.29, 0.29], "states_at_the_Fermi_level_per_eV_and_cation": [9.8e-05, 5.9e-06, 4.6e-07, 2.8e-07, 3.2e-06, 3.9e-05, 0.00054, 0.013], "nearest_phase_of_each_pair_of_neighbouring_layers": ["polar upwards", "polar upwards", "polar upwards", "polar upwards", "polar upwards", "polar upwards, but distorted", "polar upwards, but distorted"], "cations'_mean_Bader_charge_e": [2.64, 2.68, 2.68, 2.68, 2.68, 2.68, 2.66, 2.55]}, "r²SCAN+rVV10_interfaces": {"bottom": {"outermost_cations_to_the_electrode's_first_plane_A": 3.94, "that_plane's_buckling_A": 0.37, "outermost_non-metals'_heights_beyond_those_cations_A": {"O": [1.22, 1.22, 1.23, 1.23, 1.27, 1.27]}, "contacts_from_the_film_to_the_electrode": [{"pair": "O–Hf", "per_nm2": 7.5, "shortest_and_mean_A": [2.13, 2.16]}, {"pair": "Zr–Hf", "per_nm2": 11.3, "shortest_and_mean_A": [3.22, 3.78]}], "Bader_charge_of_the_electrode's_nearer_half_e_per_nm2": 2.5, "outermost_non-metals'_mean_Bader_charges_e": {"O": -1.31}, "search": "PET-MAD relaxed 192 structures, and DFT tried 4. In J/m² over the chosen one they had 0.00, 0.06, 0.09, 0.12 in r²SCAN+rVV10, roughly, and 0.00, 0.06, 0.09, 0.13 on PET-MAD."}, "top": {"outermost_cations_to_the_electrode's_first_plane_A": 2.36, "that_plane's_buckling_A": 1.3, "outermost_non-metals'_heights_beyond_those_cations_A": {"O": [0.03, 0.03, 0.13, 0.13, 0.2, 0.21]}, "contacts_from_the_film_to_the_electrode": [{"pair": "O–Hf", "per_nm2": 7.5, "shortest_and_mean_A": [2.08, 2.28]}, {"pair": "Zr–N", "per_nm2": 7.5, "shortest_and_mean_A": [2.13, 2.18]}, {"pair": "Zr–Hf", "per_nm2": 30.0, "shortest_and_mean_A": [2.91, 3.61]}], "the_film_is_reconstructed_here": "Its atoms under the outermost cations lie up to 0.8 Å from the bulk's sites.", "Bader_charge_of_the_electrode's_nearer_half_e_per_nm2": -1.95, "outermost_non-metals'_mean_Bader_charges_e": {"O": -1.29}, "search": "PET-MAD relaxed 192 structures, and DFT tried 4. In J/m² over the chosen one they had 0.27, 0.27, 0.26, 0.00 in r²SCAN+rVV10, roughly, and -0.26, -0.26, -0.24, 0.00 on PET-MAD."}}, "r²SCAN+rVV10_structure": {"formula": "O96Zr48N60Hf50", "cell_A": [[5.269, 0.0, 0.0], [0.0, 15.177, 0.0], [2.619, -3.691, 37.145]], "only_these_atoms_are_printed": "those from 0.7 Å inside the outermost cations' planes to 3.7 Å outside", "atoms_x_y_z_A": "Hf 5.07 4.10 -2.99; Hf 5.08 13.37 -2.96; Hf 2.39 8.83 -2.96; O 1.05 13.90 -1.27; O 3.81 13.75 -1.27; O 1.08 4.06 -1.23; O 3.83 3.84 -1.23; O 1.15 8.85 -1.22; O 3.68 8.71 -1.22; Zr 2.47 2.84 -0.10; Zr 2.44 12.87 -0.08; Zr 5.08 9.84 -0.06; Zr 5.09 14.99 -0.01; Zr 2.46 7.78 0.12; Zr 5.10 4.89 0.13; O 3.31 0.98 0.48; O 0.69 1.62 0.55; O 0.66 11.68 0.55; O 3.30 11.06 0.56; O 0.66 6.69 0.68; O 3.30 5.99 0.68; Zr 2.78 10.37 17.21; Zr 0.15 7.35 17.22; O 2.10 2.06 17.64; O 4.73 0.49 17.64; Zr 2.74 0.16 17.68; Zr 0.10 2.39 17.69; O 1.56 11.81 17.74; O 4.20 5.91 17.75; O 4.45 11.25 17.81; O 1.81 6.47 17.82; Zr 0.01 13.15 17.93; Zr 2.65 4.57 17.94; Hf 3.09 7.66 18.93; Hf 0.45 10.06 18.93; N 2.49 9.60 19.26; N 5.13 8.12 19.26; N 2.45 0.38 19.84; N 5.09 2.16 19.84; N 5.08 13.92 19.91; N 2.45 3.80 19.92; N 2.42 12.33 20.29; N 5.04 5.40 20.30; N 2.38 6.92 20.55; N 5.01 10.80 20.55; Hf 3.27 2.08 20.94; Hf 0.64 0.48 20.94; Hf 3.27 13.98 21.05; Hf 0.63 3.76 21.06; Hf 0.46 7.16 21.07; Hf 3.10 10.57 21.07; Hf 0.64 12.44 21.28; Hf 3.27 5.29 21.30"}}, "notes_on_the_results": {"doubts": ["In this stack, the bottom electrode's plane 2, counted from the film, rearranged, with atoms 0.9 Å (rms) from its crystal's sites.", "In this stack, the top electrode's planes 1 and 2, counted from the film, rearranged, with atoms up to 0.9 Å (rms) from its crystal's sites."]}, "run_times": ["r²SCAN+rVV10 relaxation of the film's bulk crystal in VASP (12 atoms): 608 s on 32 vCPUs (AMD EPYC).", "r²SCAN+rVV10, PBEsol, LDA, RPBE, TASK band edges of the film's bulk crystal in VASP (12 atoms): 92 s on 32 vCPUs (AMD EPYC).", "HSE06 band edges of the film's bulk crystal in VASP (12 atoms): 2,387 s on 32 vCPUs (AMD EPYC).", "r²SCAN+rVV10 Berry phases and PBEsol optical permittivity of the film's bulk crystal in VASP (12 atoms): 736 s on 32 vCPUs (AMD EPYC).", "r²SCAN+rVV10 relaxation of an electrode's bulk crystal in VASP (8 atoms): 1,082 s on 16 vCPUs (AMD EPYC).", "search for an interface's structure with the learned potential PET-MAD, 2 runs (182 atoms): 1,437 to 1,578 s each on 32 vCPUs (AMD EPYC).", "first relaxation of a capacitor with the learned potential PET-MAD, 8 runs (218 to 254 atoms): 18 to 31 s each on 8 vCPUs (AMD EPYC, Intel Xeon).", "r²SCAN+rVV10 relaxation of a capacitor in VASP, with steps from PET-MAD, 9 runs (218 to 254 atoms): 3,457 to 11,282 s each on 32 vCPUs (AMD EPYC, Intel Xeon).", "r²SCAN+rVV10 single point of a capacitor in VASP, with Bader charges by critic2 (254 atoms): 4,138 s on 32 vCPUs (AMD EPYC).", "PBEsol, LDA, RPBE single points of a capacitor in VASP (254 atoms): 3,181 s on 32 vCPUs (AMD EPYC).", "PBEsol single point of a capacitor in VASP (254 atoms): 2,297 s on 32 vCPUs (Intel Xeon).", "r²SCAN+rVV10 single point of a capacitor with spin in VASP (254 atoms): 6,533 s on 32 vCPUs (AMD EPYC).", "TASK single point of a capacitor in VASP (254 atoms): 3,164 s on 32 vCPUs (Intel Xeon).", "r²SCAN+rVV10 band edges and Berry phase of a crystal that repeats the film's middle in VASP (12 atoms): 100 s on 32 vCPUs (AMD EPYC)."]}